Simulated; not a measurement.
{"formula": "C11H16N2O2S", "space_group": "P-1", "property": "electric field gradients and quadrupole couplings", "method": {"name": "r²SCAN+rVV10", "program": "dft", "known_error": "In our tests on 74 crystals, 83 quadrupole couplings of various elements lay typically 10% from the measured ones, and within 25% four times in five, though small ones can be far off."}, "notes": ["The gradients are for atoms at rest. Vzz is the tensor's principal value of largest size. A coupling is the size of eQVzz/h, for the isotope's tabulated quadrupole moment Q (Stone, IAEA, INDC(NDS)-0833, 2021). A site's number counts its element's sites in the structure's order.", "Our tests had no ²H, and no ¹⁴N in a molecule. Where water or a CH₃, NH₃ or NH₄ group turns, a measured coupling is an average, and can be far smaller.", "The remaining notes are on the crystal's structure and ground state.", "In a crystal of molecules, the gap in r²SCAN+rVV10 was typically 35 to 45% narrower than by G₀W₀ in our tests."], "structure": {"cell": {"a": 7.747, "b": 8.722, "c": 9.046, "alpha": 104.7, "beta": 95.45, "gamma": 111.09}, "sites": [["C", "2i", 0.0069, 0.2134, 0.1437], ["C", "2i", 0.0365, 0.9519, 0.6787], ["C", "2i", 0.0536, 0.1003, 0.2062], ["C", "2i", 0.1263, 0.7251, 0.8052], ["C", "2i", 0.1274, 0.4344, 0.7832], ["C", "2i", 0.1686, 0.8902, 0.6248], ["C", "2i", 0.2152, 0.7735, 0.6851], ["C", "2i", 0.2627, 0.4179, 0.6754], ["C", "2i", 0.2702, 0.5184, 0.5598], ["C", "2i", 0.4458, 0.2093, 1.0018], ["C", "2i", 0.4695, 0.8004, 0.5439], ["H", "2i", -0.0172, 0.386, 0.7165], ["H", "2i", 0.0025, 0.0415, 0.63], ["H", "2i", 0.0723, 0.256, 0.0529], ["H", "2i", 0.1245, 0.3588, 0.8627], ["H", "2i", 0.1558, 0.051, 0.1649], ["H", "2i", 0.129, 0.4713, 0.4864], ["H", "2i", 0.2352, 0.9311, 0.5335], ["H", "2i", 0.2136, 0.2812, 0.6084], ["H", "2i", 0.3609, 0.4926, 0.4803], ["H", "2i", 0.3454, 0.1386, 0.8905], ["H", "2i", 0.4043, 0.4556, 0.7429], ["H", "2i", 0.3995, 0.7772, 0.4238], ["H", "2i", 0.4121, 0.3139, 0.0683], ["H", "2i", 0.4139, 0.2413, 0.4624], ["H", "2i", 0.4487, 0.1218, 0.0684], ["H", "2i", 0.4714, 0.0618, 0.3929], ["O", "2i", 0.2938, 0.8428, 0.1366], ["O", "2i", 0.3239, 0.5625, 0.1043], ["N", "2i", 0.1707, 0.6127, 0.8784], ["N", "2i", 0.3455, 0.7074, 0.6312], ["S", "2i", 0.3292, 0.7009, 0.0427]], "relaxed_in": "r²SCAN+rVV10", "starting_structure": "a measured one from the Crystallography Open Database"}, "values": {"sites": {"C1": {"Vzz_1e21_V_per_m2": 3.24, "asymmetry": 0.2}, "C2": {"Vzz_1e21_V_per_m2": 2.97, "asymmetry": 0.21}, "C3": {"Vzz_1e21_V_per_m2": 2.75, "asymmetry": 0.03}, "C4": {"Vzz_1e21_V_per_m2": -2.41, "asymmetry": 0.73}, "C5": {"Vzz_1e21_V_per_m2": 3.47, "asymmetry": 0.23}, "C6": {"Vzz_1e21_V_per_m2": 2.13, "asymmetry": 0.24}, "C7": {"Vzz_1e21_V_per_m2": -2.37, "asymmetry": 0.77}, "C8": {"Vzz_1e21_V_per_m2": -0.54, "asymmetry": 0.45}, "C9": {"Vzz_1e21_V_per_m2": 2.77, "asymmetry": 0.24}, "C10": {"Vzz_1e21_V_per_m2": 2.18, "asymmetry": 0.04}, "C11": {"Vzz_1e21_V_per_m2": 2.66, "asymmetry": 0.2}, "H1": {"Vzz_1e21_V_per_m2": 2.67, "asymmetry": 0.07, "isotope": "2H", "quadrupole_coupling_size_MHz": 0.185, "highest_NQR_line_MHz": 0.142}, "H2": {"Vzz_1e21_V_per_m2": 2.9, "asymmetry": 0.05, "isotope": "2H", "quadrupole_coupling_size_MHz": 0.2, "highest_NQR_line_MHz": 0.153}, "H3": {"Vzz_1e21_V_per_m2": 2.93, "asymmetry": 0.06, "isotope": "2H", "quadrupole_coupling_size_MHz": 0.203, "highest_NQR_line_MHz": 0.155}, "H4": {"Vzz_1e21_V_per_m2": 2.77, "asymmetry": 0.06, "isotope": "2H", "quadrupole_coupling_size_MHz": 0.191, "highest_NQR_line_MHz": 0.147}, "H5": {"Vzz_1e21_V_per_m2": 2.85, "asymmetry": 0.07, "isotope": "2H", "quadrupole_coupling_size_MHz": 0.197, "highest_NQR_line_MHz": 0.151}, "H6": {"Vzz_1e21_V_per_m2": 2.62, "asymmetry": 0.06, "isotope": "2H", "quadrupole_coupling_size_MHz": 0.181, "highest_NQR_line_MHz": 0.139}, "H7": {"Vzz_1e21_V_per_m2": 2.9, "asymmetry": 0.09, "isotope": "2H", "quadrupole_coupling_size_MHz": 0.2, "highest_NQR_line_MHz": 0.154}, "H8": {"Vzz_1e21_V_per_m2": 2.75, "asymmetry": 0.04, "isotope": "2H", "quadrupole_coupling_size_MHz": 0.19, "highest_NQR_line_MHz": 0.144}, "H9": {"Vzz_1e21_V_per_m2": 2.74, "asymmetry": 0.08, "isotope": "2H", "quadrupole_coupling_size_MHz": 0.189, "highest_NQR_line_MHz": 0.146}, "H10": {"Vzz_1e21_V_per_m2": 2.73, "asymmetry": 0.03, "isotope": "2H", "quadrupole_coupling_size_MHz": 0.189, "highest_NQR_line_MHz": 0.143}, "H11": {"Vzz_1e21_V_per_m2": 2.68, "asymmetry": 0.03, "isotope": "2H", "quadrupole_coupling_size_MHz": 0.185, "highest_NQR_line_MHz": 0.14}, "H12": {"Vzz_1e21_V_per_m2": 2.58, "asymmetry": 0.06, "isotope": "2H", "quadrupole_coupling_size_MHz": 0.179, "highest_NQR_line_MHz": 0.137}, "H13": {"Vzz_1e21_V_per_m2": 2.75, "asymmetry": 0.05, "isotope": "2H", "quadrupole_coupling_size_MHz": 0.19, "highest_NQR_line_MHz": 0.145}, "H14": {"Vzz_1e21_V_per_m2": 2.8, "asymmetry": 0.07, "isotope": "2H", "quadrupole_coupling_size_MHz": 0.193, "highest_NQR_line_MHz": 0.149}, "H15": {"Vzz_1e21_V_per_m2": 2.74, "asymmetry": 0.05, "isotope": "2H", "quadrupole_coupling_size_MHz": 0.189, "highest_NQR_line_MHz": 0.144}, "H16": {"Vzz_1e21_V_per_m2": 2.71, "asymmetry": 0.07, "isotope": "2H", "quadrupole_coupling_size_MHz": 0.188, "highest_NQR_line_MHz": 0.144}, "O1": {"Vzz_1e21_V_per_m2": 11.8, "asymmetry": 0.22, "isotope": "17O", "quadrupole_coupling_size_MHz": 7.32, "highest_NQR_line_MHz": 2.17}, "O2": {"Vzz_1e21_V_per_m2": 11.8, "asymmetry": 0.17, "isotope": "17O", "quadrupole_coupling_size_MHz": 7.33, "highest_NQR_line_MHz": 2.19}, "N1": {"Vzz_1e21_V_per_m2": -12.5, "asymmetry": 0.14, "Vzz_axis": "at 84° to its shortest bond (to C)", "isotope": "14N", "quadrupole_coupling_size_MHz": 6.2, "highest_NQR_line_MHz": 4.86}, "N2": {"Vzz_1e21_V_per_m2": -11.7, "asymmetry": 0.03, "Vzz_axis": "at 76° to its shortest bond (to C)", "isotope": "14N", "quadrupole_coupling_size_MHz": 5.78, "highest_NQR_line_MHz": 4.37}, "S": {"Vzz_1e21_V_per_m2": 4.14, "asymmetry": 0.28, "isotope": "33S", "quadrupole_coupling_size_MHz": 6.94, "highest_NQR_line_MHz": 3.52}}}, "ground_state": {"method": "r²SCAN+rVV10", "program": "dft", "energy_above_hull_meV_per_atom": 195, "magnetic_order": "none"}, "notes_on_the_results": {"notes": ["By Löwdin's projections, N1's p orbital along the axis of Vzz holds 1.76 electrons, and the two across it 1.18 each on average; N2's p orbital along the axis of Vzz holds 1.68 electrons, and the two across it 1.14 each on average. These counts move charge from anions to cations, so they compare only between sites with like neighbours, and to about 0.03 electron. In our tests such counts followed large changes of a gradient, but not always those of about 10%.", "The remaining notes are on the crystal's structure and ground state.", "Its volume ends 5% smaller than in the measured structure from which it began. The calculation leaves out thermal and zero-point expansion."]}, "run_times": {"this_property": ["r²SCAN+rVV10 single point with electric field gradients (64 atoms, 80 k-points): 24 s on 16 vCPUs (AMD EPYC).", "r²SCAN+rVV10 single point (64 atoms, 80 k-points): 39 s on 16 vCPUs (AMD EPYC).", "Together these used 17 vCPU-minutes."]}}